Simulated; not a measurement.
{"formula": "Ca2Rh3AuSn4", "space_group": "P-4m2", "property": "Bader charges", "method": {"name": "r²SCAN, with Bader's analysis of the density", "program": "our DFT code", "known_error": "In our tests on over 100 crystals, our DFT code's and VASP's mean charges of an element differed by 0.01 e in the median, and by about 0.3 e at most, in perchlorates, where our DFT code's match a calculation with all the electrons."}, "notes": ["Sites are numbered by element in the order of the structure's list, and are given only where an element's atoms differ by 0.05 e or more.", "A Bader charge is not an oxidation state: in a salt it's usually smaller, and in an alloy it also counts how the atoms share the space.", "Our own script averages the atoms' charges, and gives any maximum of the density on a bond between two like atoms of a non-metal or metalloid to those atoms.", "Electrons between the atoms, as in an electride, count as an atom's unless the density has a maximum there.", "The values leave out spin–orbit coupling."], "values": {"mean_charges_e": {"Ca": 1.46, "Rh": -1.03, "Au": -0.93, "Sn": 0.28}, "charges_of_unlike_sites_e": {"Rh1": -0.75, "Rh2": -1.17}, "mean_basin_volumes_Å3": {"Ca": 14.9, "Rh": 24.5, "Au": 25.6, "Sn": 22.7}}, "structure": {"cell": {"a": 4.526, "c": 10.742}, "sites": [["Ca", "2g", 0, 0.5, 0.248], ["Rh", "1a", 0, 0, 0], ["Rh", "2g", 0, 0.5, 0.6272], ["Au", "1b", 0.5, 0.5, 0], ["Sn", "1c", 0.5, 0.5, 0.5], ["Sn", "1d", 0, 0, 0.5], ["Sn", "2g", 0, 0.5, 0.8661]], "relaxed_in": "r²SCAN", "starting_structure": "a calculated one from the Alexandria database"}, "ground_state": {"method": "r²SCAN", "program": "our DFT code", "energy_above_hull_meV_per_atom": 90, "magnetic_order": "none"}, "run_times": {"this_property": ["Our DFT code, r²SCAN single point with Bader charges (10 atoms, 384 k-points): 52 s on 4 vCPUs (Intel Xeon)."]}}